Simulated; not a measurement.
{"formula": "LiAsO3", "space_group": "C2/c", "property": "surface energy and band edges", "of": {"face": "(1 1 0)", "termination": "O (out of AsO2), with AsO (out of AsO2) at 1.52 Å and O at 1.95 Å beneath it as cut"}, "method": {"name": "r²SCAN on a slab, with HSE06 for the band edges that are marked so", "program": "dft", "known_error": "In our tests on ten faces, ionisation energies were on average 0.4 eV off in HSE06 and 0.8 in r²SCAN, and up to 1.1 and 1.7 too low (MgO), and seven faces' affinities 0.3 and 0.4 eV off on average, and up to 0.9 and 1.2; the surface energy is untested."}, "notes": ["The band edges are the crystal's own, and leave out the face's states in the gap.", "The cut isn't flat, but goes round some atoms.", "The cut breaks 11.5 Li–O (1.98 to 2.14 Å) bonds per nm², for the two new faces together.", "The slab is bare and stoichiometric. A learned potential (PET-OMat) chose its cut and starting positions, from which r²SCAN relaxed it, with its middle held. A reconstruction may have been missed.", "The remaining notes are on the crystal's structure and ground state.", "A real form can lie above another if it is made at high pressure or temperature. DFT can also misrank two forms, as r²SCAN puts rutile above anatase, and hcp Co above bcc.", "The gap in r²SCAN is typically 20 to 30% too narrow, by our tests."], "caution": "The crystal's structure or ground state is in some doubt; see the notes after the results.", "structure": {"cell": {"a": 10.147, "b": 9.326, "c": 5.224, "beta": 110.26}, "sites": [["Li", "4e", 0, 0.105, 0.25], ["Li", "4e", 0, 0.7872, 0.25], ["As", "8f", 0.2081, 0.4043, 0.2366], ["O", "8f", 0.1282, 0.2519, 0.126], ["O", "8f", 0.1195, 0.084, 0.6412], ["O", "8f", 0.1385, 0.4653, 0.4814]], "relaxed_in": "r²SCAN", "starting_structure": "a measured one from the Crystallography Open Database", "slab": {"atoms": 60, "thickness_A": 20.0, "surface_cell": {"a": 5.22, "b": 6.89, "gamma": 75.2}}}, "values": {"surface_energy_J_per_m2": 0.56, "ionisation_energy_eV": 10.06, "electron_affinity_eV": 5.99, "ionisation_energy_hse06_eV": 11.0, "electron_affinity_hse06_eV": 5.69, "gap_at_face_eV": 2.96, "filled_surface_states_above_valence_top_eV": 1.1, "tensile_surface_stress_averaged_over_directions_N_per_m": 0.3, "outer_atoms_move_out_from_slab_middle_A": {"O": -0.08}}, "ground_state": {"method": "r²SCAN", "program": "dft", "energy_above_hull_meV_per_atom": 27, "magnetic_order": "none"}, "notes_on_the_results": {"notes": ["Another cut of this face gives 0.48 J/m².", "The remaining notes are on the crystal's structure and ground state.", "The crystal lies 27 meV per atom above another structure of this formula, a measured one (COD 1529820) in space group R-3."]}, "run_times": {"this_property": ["The learned potential PET-OMat, first guess at the structure, which DFT may not use (20 atoms): 8 s on 4 vCPUs (Intel Xeon).", "The learned potential PET-OMat, screening and relaxations of candidate slabs, 3 runs (at most 128 atoms): from 2.3 min (1 face) to 12 min (13 faces) on 16 vCPUs, summing to 18 min.", "r²SCAN relaxation in a fixed cell, 10 runs (cell with vacuum): from 12 s (40 atoms, 12 k-points, 8 steps) to 1.7 min (60 atoms, 8 k-points, 10 steps) on 16 vCPUs, summing to 5.8 min.", "r²SCAN single point, 14 runs (cell with vacuum): from 8 s (40 atoms, 12 k-points) to 69 s (60 atoms, 12 k-points) on 16 vCPUs, summing to 4.8 min.", "r²SCAN single point, 5 runs: from 15 s (20 atoms, 48 k-points) to 38 s (40 atoms, 6 k-points, cell with vacuum) on 4 vCPUs (Intel Xeon), summing to 1.9 min.", "r²SCAN single point with band energies, 5 runs (12 k-points, cell with vacuum): from 23 s (60 atoms, bands at 29 k-points) to 75 s (100 atoms, bands at 18 k-points) on 16 vCPUs (AMD EPYC), summing to 3.9 min.", "r²SCAN single point with band energies, 2 runs (20 atoms, bands at 1 k-point): 8 s (24 k-points) and 9 s (36 k-points) on 4 vCPUs (Intel Xeon).", "HSE06 single point with band energies (20 atoms, 24 k-points, bands at 1 k-point): 8 s on 16 vCPUs (AMD EPYC).", "HSE06 single point, 5 runs (6 k-points, cell with vacuum): from 21 s (40 atoms) to 72 s (60 atoms) on 16 vCPUs (AMD EPYC), summing to 3.4 min.", "Together these used 9.7 vCPU-hours.", "These runs were for 5 cuts of its faces together."]}}